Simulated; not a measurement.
{"formula": "Ni8Ir2Zn", "space_group": "C2/m", "property": "relaxed structure and formation energy", "method": {"name": "r²SCAN", "program": "dft", "known_error": "On magnetic metals in our tests, it missed measured formation enthalpies by 0.08 eV per atom and volumes by 2% on average. Its competing phases and elements may have used any of our builds. Put on one zero, their energies agreed within 0.13 meV per atom in nine of ten, but about one magnetic run in fifty ended in another state."}, "notes": ["A learned potential took the relaxation's first steps, and DFT finished it. No distortion of lower symmetry was looked for, except any that an order of spins or orbitals brings, so the crystal may be unstable against one.", "The values with spin–orbit coupling rest on a further run, with no atom moved and the spins started along c. All the others leave it out.", "The hull is built from a list of measured and predicted phases of these elements, in the same method. Most of those were relaxed by a learned potential and then loosely by DFT, which in a few left the potential's cell as it was.", "In our tests the cohesive energies of 22 transition metals missed by 0.4 eV per atom on average, and a compound carries its elements' errors in proportion.", "The states at the Fermi level are averaged over about 0.1 eV.", "A label such as Ni1 counts that element's sites, in the structure's order.", "The formation energy is relative to ferromagnetic fcc Ni, fcc Ir and hcp Zn.", "Our list of phases has no other structure of this formula, so none was compared.", "r²SCAN can give a metal moments that are too large, or that the real one lacks, and can choose the wrong order."], "values": {"formation_energy_eV_per_atom": -0.034, "energy_above_hull_meV_per_atom": 19, "cohesive_energy_eV_per_atom": 4.85, "band_gap_eV": 0.0, "states_at_fermi_level_per_eV_per_atom": 0.97, "unenhanced_sommerfeld_coefficient_mJ_per_K2_per_mol_of_atoms": 2.29, "density_g_per_cm3": 12.07, "volume_Å3_per_atom": 11.5, "magnetic_order": "ferromagnetic", "kind_of_order_is_decided_in_this_method": true, "net_moment_μB_per_formula_unit": 6.26, "formation_energy_with_spin_orbit_eV_per_atom": -0.04, "band_gap_with_spin_orbit_eV": 0.0, "states_at_fermi_level_with_spin_orbit_per_eV_per_atom": 0.99, "dimensions_of_bonding": 3, "is_polar": false, "nearest_neighbours_Å": {"Ni–Ni": 2.44, "Ni–Ir": 2.48, "Ni–Zn": 2.51}, "neighbours": {"Ni1": "8 Ni at 2.44 to 2.56 Å, 1 Zn at 2.52 Å and 3 Ir (2 at 2.55 and 1 at 2.61 Å) [cuboctahedron]", "Ni2": "3 Ir (1 at 2.48 and 2 at 2.53 Å), 1 Zn at 2.51 Å and 8 Ni at 2.52 to 2.58 Å [cuboctahedron]", "Ni3": "2 Zn at 2.51 Å, 7 Ni at 2.51 to 2.58 Å and 3 Ir (2 at 2.56 and 1 at 2.57 Å) [cuboctahedron]", "Ni4": "1 Ir at 2.49 Å, 9 Ni (3 at 2.50, 3 at 2.51 and 3 at 2.53 Å) and 2 Zn at 2.55 Å [cuboctahedron]", "Ir": "10 Ni at 2.48 to 2.61 Å and 2 Ir at 2.60 Å [cuboctahedron]", "Zn": "12 Ni (6 at 2.51, 2 at 2.52 and 4 at 2.55 Å) [cuboctahedron]"}, "shortest_distances_of_other_pairs_Å": {"Ir–Zn": 3.57, "Zn–Zn": 3.59}, "lowest_mixture_of_other_formulas": [{"formula": "Ni", "share_of_atoms": 0.455}, {"formula": "NiIr", "space_group": "I4_1/amd", "share_of_atoms": 0.364, "formation_energy_eV_per_atom": -0.021, "structure_is_from": "Alexandria"}, {"formula": "NiZn", "space_group": "P4/mmm", "share_of_atoms": 0.182, "formation_energy_eV_per_atom": -0.254, "structure_is_from": "the Materials Project"}], "energy_above_that_mixture_meV_per_atom": 19}, "structure": {"cell": {"a": 12.881, "b": 3.594, "c": 5.677, "beta": 105.68}, "sites": [["Ni", "4i", 0.0875, 0, 0.4549], ["Ni", "4i", 0.1809, 0, 0.9137], ["Ni", "4i", 0.3663, 0, 0.8205], ["Ni", "4i", 0.4543, 0, 0.2759], ["Ir", "4i", 0.2743, 0, 0.3579], ["Zn", "2a", 0, 0, 0]], "relaxed_in": "r²SCAN", "before_relaxation": {"source": "a calculated one from the Alexandria database", "space_group": "C2/m", "cell": {"a": 12.944, "b": 3.636, "c": 5.743, "beta": 106.18}, "sites": [["Ni", "4i", 0.0886, 0, 0.4554], ["Ni", "4i", 0.1818, 0, 0.9138], ["Ni", "4i", 0.3651, 0, 0.82], ["Ni", "4i", 0.4549, 0, 0.2755], ["Ir", "4i", 0.2751, 0, 0.3599], ["Zn", "2a", 0, 0, 0]]}}, "run_times": {"relaxation_and_ground_state": ["The learned potential PET-OMat, first guess at the structure, which DFT may not use (11 atoms): 9 s on 4 vCPUs (AMD EPYC).", "r²SCAN single point, 2 runs (11 atoms): 16 s (80 k-points, spin-polarised) and 17 s (392 k-points, light settings) on 4 vCPUs (AMD EPYC).", "r²SCAN single point, 48 runs (spin-polarised): from 12 s (11 atoms, 392 k-points, light settings) to 2.4 min (44 atoms, 108 k-points, light settings) on 16 vCPUs, summing to 24 min.", "r²SCAN relaxation, 2 runs (spin-polarised, 5 steps): 27 s (11 atoms, 336 k-points) and 39 s (22 atoms, 144 k-points) on 16 vCPUs (AMD EPYC).", "r²SCAN single point, 4 runs (11 atoms, 392 k-points, spin-polarised, light settings): 3.7 to 4.8 min each on 16 vCPUs (AMD EPYC), summing to 17 min.", "r²SCAN relaxation, with its SCF unconverged (11 atoms, 336 k-points, spin-polarised): 4.4 min on 16 vCPUs (AMD EPYC).", "r²SCAN relaxation (11 atoms, 336 k-points, spin-polarised, 2 steps): 7.8 min on 16 vCPUs (AMD EPYC).", "r²SCAN single point with band energies, 2 runs (11 atoms, 800 k-points, bands at 241 k-points, spin-polarised): 41 s each on 16 vCPUs (AMD EPYC).", "r²SCAN single point with density of states (11 atoms, 196 k-points, 1,568-point k-mesh for the density of states, spin-polarised): 35 s on 16 vCPUs (AMD EPYC).", "r²SCAN+SOC single point with density of states (11 atoms, 196 k-points, 1,568-point k-mesh for the density of states): 1.8 min on 16 vCPUs (AMD EPYC).", "Together these used 15 vCPU-hours."]}}